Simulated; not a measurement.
{"step": "cyclo[CH2CH2CH2CH2CHCH]* → cyclo[CH2CH2CH2CHCHCH]* + H*", "face": "Ru(0001)", "about": "Part of a network of reactions for the thermal atomic layer deposition of Ru on itself. The slab was cut from the crystal at rev-vdW-DF2's lattice (a = 2.711, c = 4.276 Å), and is 6.4 Å thick, with its lowest 50% of atoms held. In rev-vdW-DF2's tests of this slab with Cl, CO and an adatom, a finer k-mesh than the energies' moved an energy of adsorption by up to 0.01 eV (0.5%), a wider cell (where the site was the same) by 0.01 eV (0.6%), and more held layers by 0.07 eV (3.3%), where the percentages are of those energies' mean size.", "method": "Plane-wave PAW DFT in our DFT code. rev-vdW-DF2 made the structures and vibrations, from starts that learned potentials proposed, and r²SCAN+rVV10, optB88-vdW and RPBE are single points on those structures. optB88-vdW is close kin to rev-vdW-DF2, so their agreement shows little, and RPBE has no dispersion, so it binds large fragments too weakly. A star marks what is adsorbed. Each fragment is alone in its cell on a clean face, where a film that grows is crowded and rough. Energies are electronic, with no zero-point energy unless they say so. The slab is Ru64, with its lowest 32 atoms held, in a cell of 1.02 nm² by 25 Å, with a dipole correction. Its k-mesh is 2×2 shifted for structures and 3×3 shifted for energies, which are extrapolated from a Gaussian smearing of 0.2 eV. Each energy had a search for lower electronic states. rev-vdW-DF2's also tested for a magnet, and the other methods have spin only where it found one. Wavenumbers are with the slab held still, so by the reduced mass the stretch of a bond to one of its atoms is too low, by up to about half where that atom is much the lighter. Reactants and products are each at their lowest found, and apart, from runs that aren't among those timed here. Free molecules and solids were relaxed in rev-vdW-DF2 too, in cells and meshes of their own, and each method has one cutoff for them and the slab. Atoms count as bonded within 1.22 times the sum of their covalent radii plus 0.1 Å, and hollows of different stacking aren't told apart.", "search": "The learned potential PET-MAD began 18 scans and 40 guesses with the bonds half made, and refined the lowest, which it also tried at 24 other places. DFT tried 3 of the lowest paths, and a lower one may exist. Moves between sites and conformers are taken to be faster than the step. One calculator jumped between all these structures, which is the likely cause of any warning on its trajectory's energy.", "known_errors": ["Against 15 barriers of small molecules on Ru, Rh, Ir and NiAl, derived from measurements (three are those of functionals that match molecular beams, one of them RPBE), the mean absolute error was 0.41 eV (46% of the mean size) in rev-vdW-DF2, 0.50 (55%) in r²SCAN+rVV10, 0.35 (39%) in optB88-vdW and 0.16 (18%) in RPBE. On average rev-vdW-DF2 put the 7 from the gas 0.56 eV (77%) too low, the 5 splittings on the surface 0.29 eV (31%) too low and the 3 recombinations 0.28 eV (22%) too high. In rev-vdW-DF2, 29 differences between them of over 0.2 eV (0.87 on average) were 58% off, and 86% had the right sign. So rev-vdW-DF2 missed our pass mark (0.2 eV and 25%, with differences under 50% off and 85% right in sign). RPBE met it. Trends between faces are barely tested. No measured case had a halogen, a precursor or a large ligand, or was on Mo or a silicide.", "A random 162 steps were searched again on PET-MAD alone, about three times as hard and from another seed. In rev-vdW-DF2 its top was over 0.1 eV lower (about 14% of a typical barrier) in 24, and that much higher in 11. Only 10 of the lower ones were converged saddles that lead to the products, and those were at most 0.5 eV lower.", "As a test of the program alone, VASP made r²SCAN+rVV10 single points on the same structures for 1099 steps of smaller fragments without spin. Its barriers differed from our DFT code's by a mean 0.004 eV (0.6% of their mean size), and by at most 0.03."], "outcome": "The top is a saddle that was converged on DFT's forces, with a negative curvature along its mode. DFT relaxations from its two sides gave the structures before and after it. Those could stop at 0.05 eV/Å, so either may be a shelf and no true minimum.", "top_above_the_reactants_eV": {"rev-vdW-DF2": 0.1, "r²SCAN+rVV10": 0.1, "optB88-vdW": 0.17, "RPBE": 0.22, "range": "0.12 eV, 81% of their mean size (0.07 eV without RPBE)"}, "top_above_the_free_molecule_eV": {"rev-vdW-DF2": -1.37, "r²SCAN+rVV10": -1.7, "optB88-vdW": -1.2, "RPBE": 0.31, "range": "2.01 eV, 176% of their mean size (0.50 eV without RPBE)", "signs": "differ, but only by RPBE's"}, "reaction_energy_eV": {"rev-vdW-DF2": -0.66, "r²SCAN+rVV10": -0.72, "optB88-vdW": -0.6, "RPBE": -0.47, "range": "0.25 eV, 41% of their mean size (0.12 eV without RPBE)", "signs": "agree"}, "rates": {"about": "By transition-state theory, at kT/h over the highest in free energy of the top and the two sides, with no tunnelling, diffusion or count of equivalent paths. Where two fragments meet, a constant is per site, and is to be multiplied by both coverages. The adsorbate's atoms vibrate harmonically on a rigid slab, with imaginary modes and those under 50 cm⁻¹ raised to that, which understates the entropy of what is loosely bound.", "°C": [200, 300, 400], "forward": {"rev-vdW-DF2_zero_point_change_to_the_top_eV": -0.13, "rev-vdW-DF2_prefactor_over_the_top_at_300_°C_per_s": "4.3e+12", "log10_rate_constant_per_s": {"rev-vdW-DF2": [12.8, 12.8, 12.8], "r²SCAN+rVV10": [12.8, 12.8, 12.9], "optB88-vdW": [12.1, 12.3, 12.4], "RPBE": [11.5, 11.8, 12.0], "range": [1.3, 1.0, 0.9], "range_without_RPBE": [0.7, 0.5, 0.5]}}, "backward": {"rev-vdW-DF2_zero_point_change_to_the_top_eV": 0.0, "rev-vdW-DF2_prefactor_over_the_top_at_300_°C_per_s": "1.3e+13", "log10_rate_constant_per_s": {"rev-vdW-DF2": [4.9, 6.4, 7.4], "r²SCAN+rVV10": [4.3, 5.9, 7.0], "optB88-vdW": [4.9, 6.4, 7.4], "RPBE": [5.7, 7.0, 8.0], "range": [1.4, 1.1, 1.0], "range_without_RPBE": [0.6, 0.5, 0.4]}}, "from_the_gas": {"about": "Of an ideal gas that is trapped at every collision, and then either leaves or takes this step, on 15 sites a nm².", "collisions_per_site_and_s_at_10_Pa": [8900.0, 8100.0, 7500.0], "log10_chance_per_collision": {"rev-vdW-DF2": [0.0, 0.0, 0.0], "r²SCAN+rVV10": [0.0, 0.0, 0.0], "optB88-vdW": [0.0, 0.0, 0.0], "RPBE": [-6.6, -6.2, -5.9], "range": [6.6, 6.2, 5.9], "range_without_RPBE": [0.0, 0.0, 0.0]}}}, "in_rev-vdW-DF2": {"apart": {"cyclo[CH2CH2CH2CH2CHCH]*": "C to 2 Ru; C to 1 Ru; H to 1 Ru", "cyclo[CH2CH2CH2CHCHCH]*": "C to 3 Ru; C to 1 Ru (×2); H to 1 Ru", "H*": "H to 3 Ru"}, "along_the_path": {"before": {"eV_against_the_top_on_the_structures_mesh": -0.11, "parting_C14–H15_Å": 1.16, "bonded": "C to 2 Ru; C to 1 Ru; H to 1 Ru"}, "top": {"eV_against_the_top_on_the_structures_mesh": 0.0, "parting_C14–H15_Å": 1.45, "bonded": "C to 3 Ru; C to 1 Ru (×2); H to 1 Ru"}, "after": {"eV_against_the_top_on_the_structures_mesh": -0.55, "parting_C14–H15_Å": 2.4, "bonded": "C to 2 Ru; H to 1 Ru; C to 1 Ru (×2); H to 3 Ru"}}, "at_the_top": {"bonds_to_the_slab_Å": {"C1–Ru(s)": [2.42, 2.5, 2.51], "C3–Ru(s)": [2.17], "C14–Ru(s)": [2.29], "H15–Ru(s)": [1.7]}, "own_bonds_Å": {"C1–C3": 1.45, "C3–C5": 1.52, "C5–C8": 1.52, "C8–C11": 1.52, "C1–C14": 1.47, "C11–C14": 1.53}, "bader_charge_e": -0.23, "bader_charges_e": {"C1": -0.17, "C3": -0.12, "C5": 0.05, "C8": 0.04, "C11": 0.05, "C14": -0.09}, "work_function_eV": {"clean": 5.3, "with_it": 4.16}, "d_band_centre_of_the_bonded_atoms_when_clean_eV": -1.46, "largest_move_of_a_slab_atom_Å": 0.1, "wavenumbers_cm-1": "762i 70 77 116 174 196 286 328 382 429 450 508 590 663 770 812 822 871 882 939 994 1023 1045 1071 1084 1096 1117 1148 1221 1244 1259 1296 1317 1333 1349 1379 1412 1426 1793 2577 2620 2871 2909 2913 2961 2967 2974 2999", "structure_Å": "C1 0.00 0.00 1.95; H2 -0.99 0.54 2.01; C3 1.17 0.83 2.19; H4 0.92 1.88 2.41; C5 2.28 0.29 3.08; H6 3.25 0.72 2.78; H7 2.10 0.64 4.11; C8 2.35 -1.23 3.09; H9 2.74 -1.62 2.10; H10 3.11 -1.58 3.81; C11 0.99 -1.85 3.38; H12 1.06 -2.95 3.39; H13 0.66 -1.54 4.38; C14 -0.08 -1.41 2.38; H15 0.14 -2.53 1.48; H16 -1.09 -1.69 2.68; Ru(s) 1.41 0.81 0.04; Ru(s) 0.02 -1.56 0.10; Ru(s) -1.36 0.80 0.01"}}, "notes": ["No barrier was sought between the gas and its adsorbed state."], "run_times": ["a search for a fragment's poses with the learned potential PET-MAD (80 atoms): 201 s on 16 vCPUs (AMD EPYC).", "a search for a step's saddles with the learned potential PET-MAD (80 atoms): 747 s on 16 vCPUs (AMD EPYC).", "rev-vdW-DF2 search for a saddle and its ends in our DFT code, with the learned potential PET-MAD choosing the steps (80 atoms): 605 s on 16 vCPUs (AMD EPYC).", "rev-vdW-DF2 relaxation of a slab in our DFT code (64 atoms): 29 s on 16 vCPUs (AMD EPYC).", "rev-vdW-DF2 single point on a slab in our DFT code, with a search for lower electronic states, 3 runs (64 to 80 atoms): 18 to 319 s each on 16 vCPUs (AMD EPYC).", "r²SCAN+rVV10 single point on a slab in our DFT code, with a search for lower electronic states, 2 runs (64 to 80 atoms): 115 to 135 s each on 16 vCPUs (AMD EPYC).", "optB88-vdW single point on a slab in our DFT code, with a search for lower electronic states, 2 runs (64 to 80 atoms): 35 to 58 s each on 16 vCPUs (AMD EPYC).", "RPBE single point on a slab in our DFT code, with a search for lower electronic states, 2 runs (64 to 80 atoms): 31 to 43 s each on 16 vCPUs (AMD EPYC).", "rev-vdW-DF2 force constants of an adsorbate by finite differences in our DFT code, 3 runs (80 atoms): 411 to 526 s each on 16 vCPUs (AMD EPYC)."]}